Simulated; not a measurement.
{"formula": "ZnGaON", "space_group": "Pca2_1", "property": "second-order optical susceptibility", "method": {"name": "r²SCAN perturbation theory to third order, for the electrons at low frequency with the ions held", "program": "The DFT code, with our own scripts for the figures over directions", "known_error": "In our tests on 17 crystals with gaps over 1.5 eV in r²SCAN, a main entry was typically 15% from the one measured with infrared light and at worst 3 times it, in NaNO₂, and small entries were far rougher."}, "notes": ["The response has local fields but no excitons, and keeps r²SCAN's own gap, which is about 1.7 eV on its k-mesh, though a mesh can miss the band edges.", "d is half of χ⁽²⁾, in Voigt's notation with x, y and z along a, b and c. Symmetry, and Kleinman's at low frequency, gives the entries that aren't listed, and all change sign in the inverted crystal.", "A powder's d is Kurtz and Perry's root mean square over orientations, which ignores phase matching. The largest d is a size, without its sign.", "Miller's ratio is the powder's d over the cube of the mean linear susceptibility.", "r²SCAN can make the gap of an oxide of Zn far too narrow and the electrons' response too large, as in our tests it made ZnO's d₃₃ three times what Zu et al. (arXiv:2304.14532) measured.", "The remaining notes are on the crystal's structure and ground state.", "The gap of an oxide of Zn, Cd, In or tetravalent Sn in r²SCAN is often half the real one."], "structure": {"cell": {"a": 5.561, "b": 6.41, "c": 5.206}, "sites": [["Zn", "4a", 0.0792, 0.1336, 0], ["Ga", "4a", 0.0876, 0.6168, 0.0008], ["O", "4a", 0.0735, 0.1325, 0.3904], ["N", "4a", 0.0905, 0.6184, 0.3694]], "relaxed_in": "r²SCAN", "starting_structure": "a calculated one from the Open Quantum Materials Database"}, "values": {"powder_d_pm_per_V": 1.57, "largest_d_with_pump_and_harmonic_polarised_alike_pm_per_V": 3.73, "light_polarised_for_that_d": "along c", "d_pm_per_V": {"d33": -3.73, "d31": 1.03, "d32": 0.7}, "refractive_indices_for_light_polarised": {"along a": 2.202, "along b": 2.168, "along c": 2.226}, "miller_ratio_pm_per_V": 0.028}, "ground_state": {"method": "r²SCAN", "program": "dft", "energy_above_hull_meV_per_atom": 10, "magnetic_order": "none"}, "notes_on_the_results": {"notes": ["The remaining notes are on the crystal's structure and ground state.", "The crystal lies 10 meV per atom above another structure of this formula, one from our own calculations in space group P3m1."]}, "run_times": {"this_property": ["r²SCAN DFPT Raman tensors and χ⁽²⁾ with their ground state (16 atoms, 80 k-points, 294-point k-mesh for the density and further k-points of its own for the field's response): 8.5 min on 16 vCPUs (AMD EPYC)."]}}